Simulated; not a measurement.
{"material": "amorphous Ge₃₃Sb₂₄Se₂₄S₁₉", "family": "selector and phase-change alloys", "design": {"base": "Ge", "second": "Sb", "second_percent": 24, "third": "S", "third_percent": 19, "fourth": "Se", "fourth_percent": 24}, "nominal_atomic_percent": {"Ge": 33.0, "S": 19.0, "Sb": 24.0, "Se": 24.0}, "method": "One cell of this glass, which learned potentials quenched from the melt and DFT then relaxed. One cell's values scatter about the glass's. The melts were cooled under a load, which was chosen to bring six trial glasses near their measured densities. So fast a quench leaves more disorder than a real glass has, and the composition may really crystallise or unmix. VASP then calculated the cells in r²SCAN+rVV10 at one k-point, without spin. A cell counts as relaxed if no force is over 0.15 eV/Å. A learned potential proposes how the ions follow a strain or a field, and directions in which it slides are pinned. That can leave one cell's modulus a fifth too high. The moduli are Voigt's averages, an upper bound. Neighbours are counted within 0.4 Å of the sum of their covalent radii but not across four-membered rings, and their means are over the atoms. The mean bond length averages each kind of bond's median. The formation energy is from the elements' crystals and molecules, whose runs had their own cutoff and k-meshes, with no correction. The electrons' responses are plain r²SCAN's. The spectrum is of independent electrons on a finer mesh, with the empty bands raised by HSE06's shift. Tauc's line is fitted where α is 100,000 to 400,000 per cm. The index is at 1550 nm, from that spectrum alone. The index leaves out the defects' absorption, below the Tauc gap or under 0.25 eV in r²SCAN. A nearly gapless cell's index can be a fifth from the others'.", "check_against_measurements": {"summary": "Against measurements on chalcogenide films and glasses, this method's mean error, and its root-mean-square error in a change, were: density 3% low and 4% (32 cases, and 1 with no value); Young's modulus 14% low and 20% (32 cases); index 7% high and 11% (18 cases); dielectric constant κ 4% high and 24% (8 cases, and 2 with no value); Tauc gap 22% low and 29% (27 cases). Over amorphous materials of all sorts, they were 1% high and 2% for 50 bond lengths, and 1% high and 13% for 53 coordination numbers. Between like materials the Tauc gap did no better than predicting no change. There were too few cases to judge dielectric constant κ. No formation energy or thermal conductivity was compared.", "properties": {"density": {"bar": "met", "least_change_taken_as_resolved": "10%"}, "Young's modulus": {"bar": "missed, with an error in a change of 20%, against a bar of 13% and 44% for predicting no change", "least_change_taken_as_resolved": "22%"}, "refractive index": {"bar": "missed, with an error in a change of 11%, against a bar of 3.5% and 22% for predicting no change", "least_change_taken_as_resolved": "13%"}, "mean bond length": {"bar": "missed, with an error in a change of 2.7% among films, against a bar of 2% and 22% for predicting no change", "least_change_taken_as_resolved": "4%"}, "mean coordination number": {"bar": "missed, with an error in a change of 13% (15% among films), against a bar of 10% and 69% for predicting no change", "least_change_taken_as_resolved": "17%"}}, "failed": {"Tauc gap, between like materials": "an error in a change of 29%, against a bar of 9% and 24% for predicting no change"}}, "atoms_in_the_cell": {"Ge": 33, "S": 19, "Sb": 24, "Se": 24}, "density_g_per_cm3": 4.738, "youngs_modulus_gpa": 31.517, "mean_coordination": 2.96, "mean_bond_length_angstrom": 2.533, "formation_energy_ev_per_atom": -0.087, "static_dielectric_constant": 21.694, "refractive_index": 3.881, "tauc_gap_ev": 0.741, "bulk_modulus_gpa": 22.177, "shear_modulus_gpa": 12.476, "electronic_dielectric_constant": 12.747, "hse06_gap_between_levels_at_gamma_ev": 0.932, "failures": [], "structure_from_the_learned_potential": {"cubic_cell_side_angstrom": 13.985, "positions_angstrom": {"Ge": [[10.201, 13.524, 12.486], [7.1, 12.029, 5.603], [5.43, 10.989, 8.449], [1.106, 12.048, 12.136], [0.376, 9.14, 1.447], [5.025, 3.172, 0.323], [9.114, 6.532, 2.016], [7.845, 1.248, 1.724], [1.045, 8.302, 3.618], [4.29, 2.71, 8.786], [10.021, 3.765, 3.133], [2.978, 2.254, 10.819], [11.913, 9.316, 1.055], [5.657, 7.833, 11.643], [4.478, 13.262, 8.837], [5.79, 4.644, 9.13], [10.939, 6.995, 12.967], [13.901, 4.899, 13.146], [7.208, 1.657, 5.465], [13.565, 5.254, 10.729], [7.165, 8.267, 5.127], [8.855, 10.554, 0.263], [3.741, 1.704, 3.145], [12.484, 12.63, 9.656], [11.074, 2.575, 5.139], [10.881, 3.402, 13.582], [10.189, 13.626, 7.052], [3.29, 10.999, 11.32], [4.968, 2.823, 4.94], [13.405, 7.657, 8.434], [1.897, 6.015, 3.894], [2.434, 4.909, 13.47], [1.588, 0.09, 10.591]], "S": [[5.369, 6.584, 13.414], [12.426, 6.099, 0.413], [8.887, 6.758, 13.691], [5.773, 1.065, 8.389], [7.764, 8.458, 10.905], [13.329, 0.643, 10.314], [10.754, 8.143, 2.577], [0.495, 11.359, 1.871], [3.576, 5.884, 2.341], [6.548, 13.677, 4.259], [9.177, 7.188, 5.453], [2.18, 4.318, 11.146], [5.133, 9.985, 12.498], [9.843, 1.252, 8.535], [13.093, 2.799, 13.022], [0.663, 7.191, 10.202], [4.764, 2.179, 12.206], [7.792, 2.955, 3.414], [2.307, 13.733, 8.437]], "Sb": [[12.908, 8.891, 5.091], [6.885, 11.417, 11.204], [7.826, 13.0, 13.545], [4.054, 8.088, 1.209], [5.531, 5.462, 4.852], [6.972, 8.432, 8.526], [12.184, 6.028, 5.105], [2.738, 13.531, 4.363], [2.887, 11.849, 2.012], [10.605, 3.405, 7.698], [10.949, 8.279, 9.257], [4.536, 7.039, 9.319], [2.863, 3.043, 6.579], [3.095, 5.913, 6.316], [13.74, 2.433, 5.222], [13.82, 4.461, 3.179], [2.021, 2.679, 1.339], [12.408, 12.675, 13.758], [13.427, 3.41, 8.653], [9.011, 6.421, 7.772], [13.519, 0.929, 1.378], [13.861, 13.805, 4.06], [7.525, 1.979, 11.576], [6.999, 10.559, 2.285]], "Se": [[0.563, 9.196, 7.1], [10.886, 11.484, 1.61], [10.252, 12.225, 10.464], [12.27, 12.49, 7.3], [8.542, 10.54, 4.403], [10.757, 1.911, 1.637], [10.214, 0.32, 4.824], [6.945, 7.941, 2.603], [8.313, 12.227, 7.635], [5.074, 10.899, 6.059], [3.085, 9.525, 3.691], [1.946, 0.26, 0.297], [1.828, 8.397, 13.69], [3.289, 10.037, 9.152], [13.872, 5.583, 7.112], [5.258, 0.887, 1.451], [7.623, 3.123, 13.948], [11.603, 9.226, 12.678], [6.923, 4.58, 6.966], [4.693, 13.056, 11.307], [10.252, 1.823, 11.692], [7.707, 4.381, 10.527], [11.035, 6.079, 10.718], [13.914, 10.897, 10.299]]}}, "structure_relaxed_by_dft": {"cubic_cell_side_angstrom": 13.997, "positions_angstrom": {"Ge": [[10.198, 13.509, 12.523], [7.097, 11.998, 5.675], [5.382, 10.994, 8.465], [1.144, 12.054, 12.247], [0.29, 9.106, 1.385], [5.099, 3.18, 0.534], [9.008, 6.436, 1.939], [7.884, 1.244, 1.773], [0.974, 8.257, 3.553], [4.324, 2.758, 8.831], [9.949, 3.89, 3.298], [3.028, 2.244, 10.899], [11.82, 9.233, 1.067], [5.696, 7.894, 11.581], [4.459, 13.328, 8.716], [5.878, 4.652, 9.187], [10.93, 6.979, 12.897], [13.991, 4.97, 13.149], [7.196, 1.675, 5.488], [13.827, 5.189, 10.668], [7.13, 8.163, 5.104], [8.774, 10.516, 0.33], [3.683, 1.693, 3.169], [12.526, 12.616, 9.683], [11.009, 2.524, 5.192], [10.963, 3.497, 13.66], [10.194, 13.564, 7.104], [3.323, 11.142, 11.299], [4.879, 2.819, 5.017], [13.456, 7.718, 8.433], [1.93, 6.017, 3.89], [2.587, 4.814, 13.462], [1.56, 0.088, 10.643]], "S": [[5.258, 6.62, 13.316], [12.447, 6.14, 0.366], [8.882, 6.627, 13.621], [5.775, 1.107, 8.273], [7.846, 8.406, 10.945], [13.327, 0.64, 10.308], [10.734, 7.949, 2.566], [0.44, 11.314, 1.873], [3.475, 5.883, 2.194], [6.524, 13.648, 4.33], [9.192, 7.131, 5.37], [2.241, 4.36, 11.063], [5.164, 10.056, 12.462], [9.962, 1.153, 8.639], [13.165, 2.875, 13.025], [0.807, 7.202, 10.107], [4.847, 2.572, 12.24], [7.727, 2.998, 3.451], [2.264, 13.854, 8.463]], "Sb": [[12.845, 8.883, 5.033], [6.906, 11.472, 11.241], [7.807, 12.997, 13.607], [4.019, 8.127, 1.169], [5.615, 5.424, 4.878], [7.171, 8.498, 8.504], [12.117, 6.043, 5.079], [2.663, 13.501, 4.362], [2.846, 11.818, 2.013], [10.583, 3.332, 7.743], [11.024, 8.31, 9.309], [4.698, 7.084, 9.196], [2.818, 3.284, 6.708], [3.197, 6.124, 6.283], [13.707, 2.402, 5.223], [13.88, 4.456, 3.161], [1.999, 2.657, 1.313], [12.311, 12.526, 13.82], [13.491, 3.421, 8.435], [9.128, 6.439, 7.718], [13.481, 0.817, 1.332], [13.803, 13.764, 4.069], [7.548, 1.966, 11.621], [6.951, 10.633, 2.39]], "Se": [[0.551, 9.227, 6.998], [10.797, 11.416, 1.693], [10.299, 12.236, 10.478], [12.257, 12.364, 7.33], [8.55, 10.514, 4.443], [10.842, 2.146, 1.778], [10.173, 0.254, 4.854], [6.861, 7.97, 2.585], [8.239, 12.266, 7.741], [5.081, 10.804, 6.059], [3.02, 9.485, 3.674], [1.901, 0.211, 0.273], [1.792, 8.468, 13.646], [3.19, 10.129, 9.159], [13.889, 5.664, 7.063], [5.282, 0.833, 1.529], [7.658, 3.111, 13.988], [11.497, 9.269, 12.682], [6.985, 4.556, 6.984], [4.776, 13.184, 11.224], [10.279, 1.828, 11.809], [7.823, 4.351, 10.52], [11.126, 6.058, 10.673], [13.921, 10.878, 10.417]]}}, "run_times": ["melt and quench on a learned NEP in LAMMPS, and an anneal on PET-MAD-S 1.6, 6 runs (100 atoms): 1,005 to 1,150 s each on 4 vCPUs (AMD EPYC).", "r²SCAN+rVV10 relaxation in VASP, 6 runs (100 atoms): 469 to 4,656 s each on 16 vCPUs (AMD EPYC).", "r²SCAN response to a field in VASP, 4 runs (100 atoms): 1,561 to 2,474 s each on 16 vCPUs (AMD EPYC, Intel Xeon).", "r²SCAN+rVV10 force constants in VASP, 4 runs (100 atoms): 539 to 1,041 s each on 16 vCPUs (AMD EPYC).", "r²SCAN+rVV10 elastic constants in VASP, 6 runs (100 atoms): 729 to 1,023 s each on 16 vCPUs (AMD EPYC, Intel Xeon).", "HSE06 levels in VASP, 4 runs (100 atoms): 172 to 240 s each on 16 vCPUs (AMD EPYC).", "r²SCAN optical spectrum in VASP, 4 runs (100 atoms): 357 to 687 s each on 16 vCPUs (AMD EPYC, Intel Xeon)."]}